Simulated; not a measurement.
{"formula": "CsRb2AsS4", "space_group": "I-42m", "property": "spin–orbit splittings at the band edges", "method": {"name": "r²SCAN with spin–orbit coupling", "program": "dft", "known_error": "In our tests on 11 semiconductors with no atom heavier than tellurium, r²SCAN's split-off energies were typically 5% under the measured ones (in Carrier and Wei, arXiv:cond-mat/0403409), while its gaps are usually too narrow, and its spin splittings have had only one test against measurement (Sakano et al., arXiv:1205.3005)."}, "notes": ["The bands, and so the gap, were made self-consistent with spin–orbit coupling, with no atom moved.", "Coordinates of k are in the reciprocal axes of the conventional cell.", "The remaining notes are on the crystal's structure and ground state.", "The gap in r²SCAN+rVV10 is typically 20 to 30% too narrow, by our tests."], "values": {"r²SCAN_gap_without_the_coupling_eV": 2.43, "r²SCAN_gap_with_the_coupling_eV": 2.43, "valence_top_at": "zone-boundary point k = (0.5, 0.5, 0)", "conduction_bottom_at": "zone-boundary point k = (0, 0, 1)", "valence_spin_splitting_meV": 0, "valence_spin_splitting_coefficient_α_eV_Å": "under 0.05", "conduction_spin_splitting_meV": 0, "conduction_spin_splitting_coefficient_α_eV_Å": "under 0.05"}, "structure": {"cell": {"a": 8.118, "c": 8.582}, "sites": [["Cs", "2a", 0, 0, 0], ["Rb", "4d", 0, 0.5, 0.25], ["As", "2b", 0, 0, 0.5], ["S", "8i", 0.1579, 0.1579, 0.3604]], "relaxed_in": "r²SCAN+rVV10", "starting_structure": "a calculated one from the Alexandria database"}, "ground_state": {"method": "r²SCAN+rVV10", "program": "dft", "energy_above_hull_meV_per_atom": 97, "magnetic_order": "none"}, "notes_on_the_results": {"notes": ["Without the coupling, the valence edge at the zone-boundary point k = (0.5, 0.5, 0) has three levels within 274 meV. With it, the second pair of levels there lies 202 meV lower than the first, and the third 276 meV lower. The closest fit to one threefold level has a split-off energy of 24 meV. That doesn't count as a value, since unrelated levels can fit so small an energy by chance.", "Without the coupling, the conduction edge isn't a threefold level that lies clear of the other bands, so it gets no split-off energy.", "Spins at the valence edge: the band's two branches lie within 1 meV of each other. Near the zone-boundary point k = (0.5, 0.5, 0) they have no splitting that is linear in k, or one with a coefficient under 0.05 eV Å. The fit gives about 0.018, which is too small to be resolved here.", "Spins at the conduction edge: the band's two branches lie within 1 meV of each other. Near the zone-boundary point k = (0, 0, 1) they have no splitting that is linear in k, or one with a coefficient under 0.05 eV Å."]}, "run_times": {"this_property": ["r²SCAN single point, 2 runs (8 atoms): 6 s (32 k-points) and 10 s (192 k-points) on 4 vCPUs (Intel Xeon).", "r²SCAN single point with band energies, 2 runs (8 atoms, 32 k-points): 5 s (bands at 7 k-points) and 9 s (bands at 37 k-points) on 4 vCPUs (Intel Xeon).", "r²SCAN+SOC single point with band energies (8 atoms, 32 k-points, with a search for the band edges over many further k-points): 25 s on 16 vCPUs (Intel Xeon).", "Together these used 8.7 vCPU-minutes."]}}